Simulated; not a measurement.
{"formula": "Cu3(P2O7)2", "space_group": "P-1", "property": "band gap", "method": {"name": "HSE06, without phonons or spin–orbit coupling", "program": "dft", "known_error": "In our tests on nine magnetic oxides of copper, HSE06's gap was always wider than the measured one, by 1.4 eV on average."}, "notes": ["Whether the gap is direct is judged in the zone of the magnetic cell, which is twice as large as the crystal's primitive cell and folds its bands.", "HSE06 can hold up moments and open a false gap in a compound of more than divalent copper that is really a metal.", "The remaining notes are on the crystal's structure and ground state.", "r²SCAN can choose the wrong magnetic order, or give one to a crystal that really has none."], "caution": "The crystal's structure or ground state is in some doubt; see the notes after the results.", "values": {"band_gap_eV": 1.83, "gap_type": "indirect", "least_direct_gap_eV": 1.87}, "structure": {"cell": {"a": 4.674, "b": 7.245, "c": 7.913, "alpha": 65.19, "beta": 83.33, "gamma": 69.55}, "sites": [["Cu", "1a", 0, 0, 0], ["Cu", "2i", -0.0069, 0.1781, 0.5593], ["P", "2i", 0.3683, 0.1439, 0.2001], ["P", "2i", 0.3821, 0.4558, 0.3252], ["O", "2i", 0.2284, 0.7015, 0.2564], ["O", "2i", 0.2256, 0.0343, 0.3873], ["O", "2i", 0.2243, 0.1571, 0.0347], ["O", "2i", 0.3025, 0.3882, 0.1716], ["O", "2i", 0.2732, 0.611, 0.6584], ["O", "2i", 0.2614, 0.3341, 0.5087], ["O", "2i", 0.2812, 0.9606, 0.7873]], "relaxed_in": "r²SCAN", "starting_structure": "a calculated one from the Materials Project"}, "ground_state": {"method": "r²SCAN", "program": "dft", "energy_above_hull_meV_per_atom": 51, "band_gap_eV": 0.36, "magnetic_order": "antiferromagnetic"}, "notes_on_the_results": {"notes": ["The remaining notes are on the crystal's structure and ground state.", "The crystal's relaxation moved far from the starting structure."]}, "run_times": {"this_property": ["HSE06 single point with band energies (42 atoms, 18 k-points, bands at 9 k-points, spin-polarised): 92 s on 16 vCPUs (AMD EPYC)."]}}